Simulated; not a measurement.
{"formula": "Ta2PdGa3", "space_group": "P6_3/mmc", "property": "orbital make-up of the electronic states", "method": {"name": "r²SCAN, with Löwdin's projections of the states", "program": "our DFT code", "known_error": "In our tests on 61 crystals, our DFT code and VASP agreed within 0.05 eV on a centre and 1 point on a share nine times in ten, but another choice of orbitals often changes a share by 10 to 60% of itself, and typically moves a centre by 0.1 eV, or by 0.3 for an early metal's d and 0.7 for a metal's p."}, "notes": ["Our DFT code projects the states on free atoms' orbitals, made orthogonal by Löwdin's method, and our own script averages over energy, so counts and shares are approximate.", "A shell's centre is the mean energy of the middle 80% of its filled states, over all its element's atoms, and its marks are the means around their 10% and 90% points. Its count includes its share of the bonds, so a formally empty shell has one too.", "Energies are from the Fermi level, and states are counted down to −12 eV, or −17 for Ta 5d, Ga 4s and Ga 4p. A shell may have gaps between its marks, so its centre is a mean and needn't be a level. Weight in a distant band can pull a mark far out, and the centre too.", "Densities of states are of both spins, and are converged to about 5%, except beside narrow peaks and in dips. Those at the Fermi level are averaged over about 0.1 eV, so beside a steep edge they take in its tail.", "The rest of the states lies in shells that aren't named, such as most elements' outer s, or in no orbital, as between the atoms. Most metals' empty p shells aren't projected on, so their neighbours' counts and shares take in part of that weight.", "These states are calculated without spin–orbit coupling, which would split Ta 5d."], "values": {"filled_shells": {"Ta 5d": {"electrons_per_atom": 4.1, "centre_eV": -2.08, "lower_mark_eV": -5.8, "upper_mark_eV": -0.5}, "Pd 4d": {"electrons_per_atom": 9.2, "centre_eV": -4.22, "lower_mark_eV": -5.9, "upper_mark_eV": -2.0}, "Ga 4s": {"electrons_per_atom": 0.9, "centre_eV": -7.95, "lower_mark_eV": -11.0, "upper_mark_eV": -3.1}, "Ga 4p": {"electrons_per_atom": 2.3, "centre_eV": -4.4, "lower_mark_eV": -9.1, "upper_mark_eV": -1.3}}, "states_at_the_fermi_level_per_eV_per_atom": 0.32, "mean_states_per_eV_per_atom_in_ranges_from_the_fermi_level": {"−1.5 to 0 eV": 0.64, "−0.3 to 0 eV": 0.28, "0 to 0.3 eV": 0.31, "0 to 1.5 eV": 0.27}, "shares_at_the_fermi_level_percent": {"Ta 5d": 64, "Ga 4p": 18, "Pd 4d": 11, "Ga 4s": 2, "the rest": 6}, "states_at_the_fermi_level_per_eV_per_atom_of_its_element": {"Ta 5d": 0.62, "Pd 4d": 0.21, "Ga 4s": 0.01, "Ga 4p": 0.11}}, "structure": {"cell": {"a": 5.141, "c": 7.993}, "sites": [["Ta", "4f", "1/3", "2/3", 0.0706], ["Pd", "2a", 0, 0, 0], ["Ga", "6h", 0.8274, 0.6548, 0.25]], "relaxed_in": "r²SCAN", "starting_structure": "a calculated one from the Alexandria database"}, "ground_state": {"method": "r²SCAN", "program": "our DFT code", "energy_above_hull_meV_per_atom": 42, "magnetic_order": "none"}, "notes_on_the_results": {"notes": ["Within 1.5 eV of the Fermi level the density of states, per eV and atom and averaged over about 0.1 eV, is highest (0.93) at −0.95 eV. It stays above half of that from −1.58 to −0.43 eV, which reaches beyond those 1.5 eV. Within 1.5 eV of the Fermi level it is lowest (0.17) at +0.70 eV."]}, "run_times": {"this_property": ["Our DFT code, r²SCAN single point with density of states (12 atoms, 320 k-points, 2,025-point k-mesh for the density of states): 14 s on 16 vCPUs (AMD EPYC)."]}}